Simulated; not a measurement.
{"formula": "AuP2", "space_group": "Cmmm", "property": "Bader charges", "method": {"name": "r²SCAN, with Bader's analysis of the density", "program": "our DFT code", "known_error": "In our tests on over 100 crystals, our DFT code's and VASP's mean charges of an element differed by 0.01 e in the median, and by about 0.3 e at most, in perchlorates, where our DFT code's match a calculation with all the electrons."}, "notes": ["A Bader charge is not an oxidation state: in a salt it's usually smaller, and in an alloy it also counts how the atoms share the space.", "Our own script averages the atoms' charges, and gives any maximum of the density on a bond between two like atoms of a non-metal or metalloid to those atoms.", "Electrons between the atoms, as in an electride, count as an atom's unless the density has a maximum there.", "The values leave out spin–orbit coupling."], "values": {"mean_charges_e": {"Au": -0.07, "P": 0.03}, "mean_basin_volumes_Å3": {"Au": 22.3, "P": 17.5}}, "structure": {"cell": {"a": 3.252, "b": 9.172, "c": 3.843}, "sites": [["Au", "2a", 0, 0, 0], ["P", "4j", 0, 0.1701, 0.5]], "relaxed_in": "r²SCAN", "starting_structure": "a calculated one from the Alexandria database"}, "ground_state": {"method": "r²SCAN", "program": "our DFT code", "energy_above_hull_meV_per_atom": 56, "magnetic_order": "none"}, "run_times": {"this_property": ["Our DFT code, r²SCAN single point with Bader charges (3 atoms, 3,600 k-points): 16 s on 4 vCPUs (AMD EPYC)."]}}